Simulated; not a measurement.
{"title": "A matched pair for the selective deposition of HfO₂: Hf(MeCp)₂Me₂, with no inhibitor, on Si₃N₄ and on SiO₂", "precursor": "Hf(MeCp)₂Me₂ [dimethylbis(methylcyclopentadienyl)hafnium]", "series": ["Selective deposition: Hf(MeCp)₂Me₂ [dimethylbis(methylcyclopentadienyl)hafnium], with no inhibitor, on two surfaces. The first is each member in turn, and the second is amorphous SiO₂ with 4.1 OH per nm²", "Selective deposition: each precursor, with no inhibitor, on two surfaces. The first is amorphous Si₃N₄ with 4.3 NH₂ and 4.3 NH per nm², and the second is amorphous SiO₂ with 4.1 OH per nm²"], "method": "Plane-wave PAW DFT, on periodic slabs. Learned potentials quenched any glass and proposed the poses and paths, and r²SCAN+rVV10 refined the lowest, so it gives the structures, bond lengths and charges. The other functionals' energies are single points on those structures, with hybrids only where the slab has a gap. A lower pose or path may exist, and only a few sorts of first reaction were searched.", "known_errors": "Such calculations failed our test of whether they predict a measured selectivity. A kinetic rule, which we fixed beforehand, turned their energies into a call of growth on one surface, on the other, or with no selectivity. It was right for 22 of 50 published cases (44%), where always saying “no selectivity” is right for 25. Of the 25 selective cases it got 6 and had 3 backwards, and it called 9 of the other 25 selective. Where all the functionals agreed it was right for 19 of 38. On 24 further cases it got 11, as does that same guess. This tests the slabs, the energies and that rule together, and says nothing of any one energy's accuracy. The simpler comparisons of rates that are given here weren't tested themselves, and neither they nor the methods' agreement should be read as a forecast of whether or where a film grows. Each surface is one small, ideal patch, which is taken to stay as it is. A rate is that of the most reactive site that was found, however scarce, so a face with few such sites can seem as reactive as one with many. Steps, grain boundaries, dirt, later reactions, the precursor's decomposition in the gas and the growth of nuclei are left out, so a ratio of first steps' rates isn't a film's selectivity. This method's transition states missed our check against measurements: r²SCAN+rVV10 put 18 of 19, mostly of small molecules on silicon and metals, lower against the gas than experiments do, and was off by 0.38 eV on average (76% of their mean size, or 3.7 decades in a rate at 250 °C), and rev-vdW-DF2 by 0.30 eV (59%). A second check judged r²SCAN+rVV10's mean errors by pass marks that we fixed beforehand. Its measurements are mostly of small molecules, and its desorptions mostly of weakly bound ones, near 200 K. The 55 free-energy barriers to desorption from metals were 22% off, mostly too high, which passes, but is no better than guessing one value for all (rev-vdW-DF2 was 30% off, mostly too low, and misses). Without Au and Ag r²SCAN+rVV10's error is 32%, which would miss. The 31 on bare oxides and graphite were 18% off, which passes (rev-vdW-DF2 was 29% off, and misses). The 20 prefactors of desorption were 1.5 decades off, mostly too high, which only just passes, but is no better than guessing one value for all. The 16 free-energy barriers to a first reaction on metals were 26% off, mostly too low, which misses (rev-vdW-DF2 was 26% off, mostly too low, and misses). The 14 free-energy barriers to a layer's decomposition on metals were 51% off, mostly too high, which misses, and is no better than guessing one value for all (rev-vdW-DF2 was 50% off, and misses). The worst was four times too high, in a perfect layer that left its fragments no free site, and 3 more layers gave no value. The 10 chances that a precursor reacts at a collision were 4.2 decades off, too high in 8, which misses, and is no better than guessing one value for all (rev-vdW-DF2 was 4.0 decades off, too high in 8, and misses). About half of those references are our estimates from the dose that saturates a face, whereas the calculation is for its best site. The 12 chances that H₂ or CH₄ reacts at a collision with a metal were 1.6 decades off, too high in 12, which passes (rev-vdW-DF2 was 1.0 decades off, too high in 10, and passes). The 43 full layers' densities were 27% off, which misses. On metals the outcome was right for 42 of 43 molecules that react on heating, and 18 of 27 that leave whole, which misses. Another 5 of its slowest cases hadn't ended. No rate was checked for a precursor of Mo, Ru or Hf, on a native oxide, or for any precursor on a layer. The Si₃N₄ slab isn't in its lowest form. The values here count from the slab as it was prepared, unless they say otherwise. The SiO₂ slab isn't in its lowest form. The values here count from the slab as it was prepared, unless they say otherwise.", "definitions": "Energies are electronic ones, in eV, with no zero-point term. A binding energy, a top and a reaction energy count from the surface and the molecule apart, and are negative where they lie lower. A reaction's top is its highest saddle, or what stands in for one, and its products may lie higher still. Its barrier is that top above the whole molecule's bound state, as it's given. No barrier was searched between that state and the gas or a path's start, so the desorption barrier is taken as the binding's size. A reaction's values are those of the site where its path was followed, and its product may lie lower at another. A table of the fastest reaction's rates takes each method's own fastest at each temperature. A star marks what is bound to the surface, and ·H a molecule or ligand that has taken up a hydrogen.", "rates": {"about": "Rates are by transition-state theory, from each named method's energies on r²SCAN+rVV10's structures, with a value for each temperature. The spread is the range of the methods' logarithms. rev-vdW-DF2 and optB88-vdW are close kin, so their agreement shows little. Gases are ideal, with their translation, rigid rotation, symmetry number and spin. Calculated vibrations are r²SCAN+rVV10's harmonic ones, of the whole molecule and of the surface's light atoms that it engages. A small imaginary one counts as real, and any under 50 cm⁻¹ is raised to that. Estimated vibrations come from a rule of ours, which turns a gas's rigid motions into soft vibrations and is fitted to calculated ones, so their prefactors are only typical ones. On 919 calculated states, most of them outside that fit, it misses the free energy's thermal part by 12% on average (about 13-fold in a rate at 280 °C), and by far more with bulky ligands, so it's shifted to match a like calculated state where there is one. Every site is taken to cover 0.2 nm², to match the calculated one, to ignore its neighbours and to trap each molecule that strikes it while it's empty. Desorption follows from that by detailed balance. “At once” marks a constant over kT/h, about 10¹³ s⁻¹, where this theory fails and no spread is given. A reaction's rate is how fast an unreacted site is converted for good, if that were its only reaction. A product can fall back until its by-product leaves, or until a further step uses it up, which is assumed to take a second. Only the time that a site spends unreacted is counted, so a rate can exceed that step's. The rate includes the wait for a molecule, so it can't exceed the collisions, and methods that all reach that limit may still differ on the barrier. Tunnelling, other conformers and a weakly bound molecule's free gliding are left out, so the spread isn't the whole error. These are single steps on an ideal face, and not rates of growth.", "celsius": [150, 250, 350], "pressures_Pa": {"precursor": 10}}, "surfaces": {"Si₃N₄": {"is": "amorphous Si₃N₄ with 4.3 NH₂ and 4.3 NH per nm²", "note": "This is one patch of 1.2 nm² of one glass, whose sites differ from each other and from other patches'. Its top has tetrahedra that share an edge, which may be unusually reactive.", "slab's_band_edges_from_the_vacuum_eV": {"r²SCAN+rVV10": {"highest_filled": -4.53, "lowest_empty": -0.76}, "HSE06-D3(BJ)": {"highest_filled": -5.15, "lowest_empty": -0.75}}}, "SiO₂": {"is": "amorphous SiO₂ with 4.1 OH per nm²", "note": "This is one patch of 1.5 nm² of one glass, whose sites differ from each other and from other patches'. It has strained small rings, and hollows about 5 Å deep.", "slab's_band_edges_from_the_vacuum_eV": {"r²SCAN+rVV10": {"highest_filled": -8.15, "lowest_empty": -1.93}, "HSE06-D3(BJ)": {"highest_filled": -9.09, "lowest_empty": -1.75}}}}, "precursor_on_the_clean_surfaces": {"Si₃N₄": {"cell": "2.33 nm², 210 atoms before the gas, 1×1 k-points and 510 eV", "whole_molecule": {"shortest_distances_Å": {"its C to the face's H": 2.36}, "bader_charge_of_the_bound_molecule_e": 0.0, "binding_energy_eV": {"r²SCAN+rVV10": -0.89, "rev-vdW-DF2": -0.75, "optB88-vdW": -1.0, "HSE06-D3(BJ)": -1.01, "ωB97M-V": -0.97, "spread": "0.26 eV (29%)"}, "vibrations": "calculated", "desorption": {"log10_prefactor_per_second_at_250_C": 17.9, "log10_rate_constant_per_second": {"r²SCAN+rVV10": [8.5, 10.3, 11.5], "rev-vdW-DF2": [10.2, 11.7, 12.7], "optB88-vdW": [7.2, 9.3, 10.6], "HSE06-D3(BJ)": [7.2, 9.2, 10.6], "ωB97M-V": [7.6, 9.6, 10.9], "spread": [3.0, 2.5, 2.1]}}}, "fastest_reaction_by_r²SCAN+rVV10_at_250_C": {"equation": "N–H* + Hf(MeCp)₂Me₂ → N–Hf(MeCp)₂Me* + CH₄", "sort": "exchange of its Me with the face's N–H", "lengths_at_its_top_Å": {"N–H, parting": 1.32, "Hf–C, parting": 2.58, "H–C, forming": 1.35, "Hf–N, forming": 2.34}, "reaction_energy_with_the_by_product_in_the_gas_eV": {"r²SCAN+rVV10": -2.01, "rev-vdW-DF2": -1.93, "optB88-vdW": -2.21, "HSE06-D3(BJ)": -2.21, "ωB97M-V": -2.13, "spread": "0.28 eV (14%)"}, "desorption_barrier_of_the_by_product_eV": {"r²SCAN+rVV10": 0.21, "rev-vdW-DF2": 0.18, "optB88-vdW": 0.24, "HSE06-D3(BJ)": 0.22, "ωB97M-V": 0.22, "spread": "0.06 eV (29%)"}, "vibrations": "calculated", "log10_prefactor_per_second_at_250_C": 10.8}, "other_reactions": [{"equation": "N–H* + Hf(MeCp)₂Me₂ → N–Hf(MeCp)Me₂* + MeCpH", "r²SCAN+rVV10": {"reaction_energy_with_the_by_product_in_the_gas_eV": 0.38}}]}}, "comparison": {"about": "These are calculated steps on ideal slabs, and no forecast of whether or where a film grows, even where the methods agree. A rule that we built on such steps called 22 of 50 published cases of selective deposition rightly (44%), where always saying “no selectivity” gets 25. What follows comes from the same states as the rates above. The precursor's uptake is how often an empty site gains it for at least a second. Where the bound molecule stays that long, every collision is assumed to count, less any that a calculated saddle before that state turns back. Otherwise it's the collisions times the chance of its likeliest reaction that leaves its central atom there. It has a range where a product can fall back or carry that atom off, or where the whole molecule, if it ignored its neighbours, would fill most sites but leaves within a second, as the further step that uses that state up takes a second or no time. Where r²SCAN+rVV10 has a by-product leave within that second, its calculated exit is the further step, and gives no range.", "log10_of_the_precursor's_uptake_on_Si₃N₄_over_that_on_SiO₂": {"r²SCAN+rVV10": [-8.4, -7.0, -6.1], "rev-vdW-DF2": [-9.1, -7.5, -6.5], "optB88-vdW": [-7.8, -7.6, -7.1], "HSE06-D3(BJ)": [-7.2, -6.3, -5.5], "ωB97M-V": [-8.8, -7.3, -6.3], "spread": [1.9, 1.3, 1.6]}, "at_250_C": "By r²SCAN+rVV10, on Si₃N₄ the precursor is taken up by reacting (N–H* + Hf(MeCp)₂Me₂ → N–Hf(MeCp)₂Me* + CH₄), at about 10^-5 s⁻¹. On SiO₂ the precursor is taken up by reacting (O–H* + Hf(MeCp)₂Me₂ → O–Hf(MeCp)₂Me* + CH₄), at about 10^2 s⁻¹. Its calculated uptake is at least tenfold faster on SiO₂ by all 5 methods."}, "run_times": {"about": "Measured hours of all the calculations that this pair draws on, most of which other records share. A card is a GPU.", "programs": ["dft", "dft", "PET-MAD-S 1.6.0", "dft-python", "simple-dftd3 1.7"], "r²SCAN+rVV10": {"core_hours": 438.66, "card_hours": 0.21}, "rev-vdW-DF2": {"core_hours": 10.1}, "optB88-vdW": {"core_hours": 10.1}, "HSE06-D3(BJ)": {"core_hours": 49.84, "card_hours": 0.05}, "ωB97M-V": {"core_hours": 199.34, "card_hours": 0.14}, "searches, and other runs": {"core_hours": 237.45, "card_hours": 0.15}}}